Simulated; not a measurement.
{"formula": "Bi2NiCrO6", "space_group": "P2_1/c", "property": "plasma frequency and Fermi velocity", "method": {"name": "r²SCAN+U (U = 2.4 eV on Ni and 1 eV on Cr)", "program": "The DFT code and BoltzTraP2 26.3.1", "known_error": "In our tests on 28 metals, its plasma frequencies missed the measured ones by 13% in the median and were mostly too high, most of all in the magnets Fe and FeSn, at 1.7 and 2.6 times the measured."}, "notes": ["BoltzTraP2 interpolated the bands from 657 irreducible k-points. The sums over the Fermi surface are at 300 K, without spin–orbit coupling. The plasma frequency is Drude's, unscreened. All electrons are taken to have one mean free path λ, which isn't calculated. Correlations that make electrons heavier are left out.", "These figures depend on the U, and this method can leave a real Mott insulator metallic.", "These are the figures of the magnetic order that is given, and can change much with that order.", "The remaining notes are on the crystal's structure and ground state.", "r²SCAN+U can choose the wrong magnetic order, or give one to a crystal that really has none."], "caution": "Some of these results are doubtful; see the notes after them.", "structure": {"cell": {"a": 5.369, "b": 5.625, "c": 9.36, "beta": 124.59}, "sites": [["Bi", "4e", 0.2382, 0.054, 0.7482], ["Ni", "2a", 0, 0, 0], ["Cr", "2d", 0.5, 0, 0.5], ["O", "4e", 0.1545, 0.1881, 0.4543], ["O", "4e", 0.2658, 0.7078, 0.45], ["O", "4e", 0.357, 0.0341, 0.2564]], "relaxed_in": "r²SCAN+U (U = 2.4 eV on Ni and 1 eV on Cr)", "starting_structure": "a calculated one from the Alexandria database"}, "values": {"plasma_frequency_eV": 1.36, "rms_fermi_velocity_1e5_m_per_s": 2.0, "resistivity_times_mean_free_path_1e-16_ohm_m2": 55.2, "lowest_plasma_frequency_eV": 1.23, "highest_plasma_frequency_eV": 1.51, "resistivity_times_mean_free_path_along_best_axis_1e-16_ohm_m2": 44.2, "resistivity_times_mean_free_path_along_worst_axis_1e-16_ohm_m2": 66.2, "spin_polarisation_of_current_percent": 100}, "ground_state": {"method": "r²SCAN+U", "program": "dft", "energy_above_hull_meV_per_atom": 53, "magnetic_order": "ferromagnetic"}, "notes_on_the_results": {"notes": ["The plasma frequency is 1.51 eV along b, 1.33 at 7° from the normal to the ab plane and 1.23 at 7° from a, with a root mean square of 1.36.", "The resistivity times λ is 44.2 × 10⁻¹⁶ Ω m² along b, 60.1 at 21° from [101] and 66.2 at 15° from [10−1], with a harmonic mean of 55.2.", "The mean plasma frequency is 1.36 eV for the majority spin and 0.00 eV for the minority spin, which add in squares. In these sums the two spins have 0.21 and 0.00 states per eV and atom. With one relaxation time, the current's spin polarisation is 100%, in favour of the majority spin.", "In this method it has few carriers, whose number rests on a slight overlap of the bands, so these figures are only rough.", "The remaining notes are on the crystal's structure and ground state.", "The crystal comes out as a metal with its U, which suits insulators: a U favours moments, and an order of charges or orbitals that would open a gap can be missed."]}, "run_times": {"this_property": ["r²SCAN+U single point with band energies, 6 runs (20 atoms, 392 k-points, spin-polarised): from 40 s (bands at 95 k-points) to 2.4 min (bands at 320 k-points) on 16 vCPUs, summing to 8.2 min.", "BoltzTraP2, band interpolation and Boltzmann transport, 3 runs (20 atoms, 8 bands): from 3 s (95 irreducible k-points) to 4 s (657 irreducible k-points) on 4 vCPUs (AMD EPYC), summing to 11 s.", "Together these used 2.2 vCPU-hours."]}}